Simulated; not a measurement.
{"formula": "Zr5FeSb3", "space_group": "P6_3/mcm", "property": "phonon-limited electrical resistivity", "method": {"name": "An attempt at harmonic phonons and their coupling to the electrons by linear response in r²SCAN, without spin–orbit coupling, and then at the Boltzmann equation, whose result our own script scales to the converged plasma energy", "program": "dft", "known_error": "In our tests it gave 0.35 to 1.6 times the measured resistivities of 37 compounds, and typically 0.85 times."}, "notes": ["The DFT code relaxed the crystal again in r²SCAN, where its volume is 0.5% smaller and its atoms move by up to 0.16 Å. Linear response gave its harmonic phonons and their coupling to the electrons, on a mesh that stands for a supercell 12 Å wide. The electrons' smearing of 0.4 eV, with which the phonons were calculated, can hide a weak charge-density wave. For the sums over the Fermi surface, the phonons and their coupling were interpolated onto a much denser mesh.", "The remaining notes are on the crystal's structure and ground state.", "r²SCAN puts the magnetic metals Cr, Fe and Co too low in energy beside many of their compounds, so one that has been made can seem unstable, most of all where that element is among its competing phases.", "A non-collinear magnetic order, of which none was calculated, may be lower.", "r²SCAN can give a metal moments that are too large, or that the real one lacks, and can choose the wrong order."], "caution": "Some of these results are doubtful; see the notes after them.", "structure": {"cell": {"a": 8.648, "c": 5.8}, "sites": [["Zr", "4d", "1/3", "2/3", 0], ["Zr", "6g", 0.2626, 0, 0.25], ["Fe", "2b", 0, 0, 0], ["Sb", "6g", 0.615, 0, 0.25]], "relaxed_in": "r²SCAN", "starting_structure": "a calculated one from the Materials Project"}, "values": {"resistivity_300K_microohm_cm": null}, "ground_state": {"method": "r²SCAN", "program": "dft", "energy_above_hull_meV_per_atom": 19, "magnetic_order": "antiferromagnetic"}, "notes_on_the_results": {"notes": ["No value is given. The ground state has moments, which a run in PBEsol didn't keep, and this calculation is of the crystal without them.", "The run's numbers follow all the same. They may be far off.", "By the Boltzmann equation, phonons give a perfect crystal 140 μΩ cm at 300 K, as the inverse of its mean conductivity. It is 322 in the plane of a and b, and 65.8 along c.", "Carriers, in r²SCAN: a plasma energy of 2.39 eV, 0.53 states per eV per atom at the Fermi level, and a root mean square speed of 0.29 × 10⁶ m/s. The plasma energy is a root mean square over directions. It is 1.55 in the plane of a and b, and 3.51 along c. The density of states is averaged over much less than 0.1 eV, and a mean over that range differs from it.", "Scattering: λ = 0.71, and λ_tr = 0.75 with each collision counted by how much it turns the current. Half of λ_tr comes from phonons under 8.5 meV. The lifetime, by Drude's formula, is 6.11 fs.", "In μΩ cm, the resistivity is 1207 λ_tr over the square of the plasma energy in eV, times 0.98 for how fully 300 K excites the phonons, and times 0.90 for the rest: the current favours the states that scatter least, and the bands change within kT of the Fermi level. With only the temperature and the phonons' excitation changed, as in Ziman's formula, it rises by 0.348% per K at 300 K, and falls to 27.9 μΩ cm at 77 K, where that formula errs high. Half of the resistivity at 77 K comes from phonons under 7.6 meV.", "The mean free path, weighted by the current, is 2.66 nm. That is so short that a real crystal's resistivity would begin to saturate, below this value. A square wire 8 nm wide along c, the best of three directions at right angles, would have 76.3 μΩ cm, if its walls scatter every electron diffusely. Wires in other directions may differ: in our two tests on cubic metals, they gave up to 7% more in NiAl, and about twice as much in ReO₃.", "By Drude's formula, the resistivity is scaled from the plasma energy on the Fermi surface's mesh to the converged one. The mean free path isn't scaled, and its change with the mesh isn't given. With an eighth of the points on the mesh for the Fermi surface, the resistivity comes out 2% lower, and changes by up to 2% along single directions, and the wire's differs by 2%. The full mesh's density of states is within 3% of the converged one. The phonons' own mesh wasn't refined.", "The remaining notes are on the crystal's structure and ground state.", "In its magnetic order, a distortion shifts atoms by up to 0.08 Å, which is averaged out in the structure that is given."]}, "run_times": {"this_property": ["r²SCAN single point (18 atoms, 36 k-points): 17 s on 4 vCPUs (Intel Xeon).", "r²SCAN single point (18 atoms, 324 k-points): 17 s on 16 vCPUs (Intel Xeon).", "r²SCAN relaxation (18 atoms, 175 k-points, 6 steps): 11 s on 16 vCPUs (Intel Xeon).", "r²SCAN DFPT electron–phonon coupling with its ground state, Boltzmann resistivity and Eliashberg equations (18 atoms, 6×6×6 k-mesh, 2×2×2 q-mesh, 14×14×14 fine k- and q-mesh): 33 min on 60 vCPUs (Intel Xeon).", "Together these used 33 vCPU-hours."]}}